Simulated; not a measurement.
{"formula": "Mg5Zr", "space_group": "P-1", "property": "relaxed structure and formation energy", "method": {"name": "r²SCAN", "program": "dft", "known_error": "On alloys and other crystals with few anions or none in our tests, it missed measured formation enthalpies by 0.05 eV per atom and volumes by 1.5% on average. Its competing phases and elements may have used any of our builds. Put on one zero, their energies agreed within 0.13 meV per atom in nine of ten, but about one magnetic run in fifty ended in another state."}, "notes": ["A learned potential took the relaxation's first steps, and DFT finished it. No distortion of lower symmetry was looked for, except any that an order of spins or orbitals brings, so the crystal may be unstable against one.", "The hull is built from a list of measured and predicted phases of these elements, in the same method. Most of those were relaxed by a learned potential and then loosely by DFT, which in a few left the potential's cell as it was.", "In our tests the cohesive energies of 22 transition metals missed by 0.4 eV per atom on average, and a compound carries its elements' errors in proportion.", "The states at the Fermi level are averaged over about 0.1 eV.", "A label such as Mg1 counts that element's sites, in the structure's order.", "The formation energy is relative to hcp Mg and ω-Zr (lower in r²SCAN than its usual form)."], "values": {"formation_energy_eV_per_atom": 0.035, "energy_above_hull_meV_per_atom": 43, "cohesive_energy_eV_per_atom": 2.34, "band_gap_eV": 0.0, "states_at_fermi_level_per_eV_per_atom": 0.6, "unenhanced_sommerfeld_coefficient_mJ_per_K2_per_mol_of_atoms": 1.4, "density_g_per_cm3": 2.64, "volume_Å3_per_atom": 22.3, "magnetic_order": "none", "dimensions_of_bonding": 3, "is_polar": false, "nearest_neighbours_Å": {"Mg–Mg": 2.99, "Zr–Zr": 2.99}, "neighbours": {"Mg1": "10 Mg (2 at 2.99, 4 at 3.02 and 4 at 3.56 Å) and 2 Zr at 3.12 Å", "Mg2": "10 Mg at 2.99 to 3.56 Å and 2 Zr at 3.14 and 3.37 Å", "Mg3": "11 Mg at 2.99 to 3.56 Å and 2 Zr at 3.16 and 3.40 Å", "Zr": "2 Zr at 2.99 Å and 10 Mg at 3.12 to 3.40 Å"}, "lowest_mixture_of_other_formulas": [{"formula": "Mg", "share_of_atoms": 0.667}, {"formula": "MgZr", "space_group": "P4/nmm", "share_of_atoms": 0.333, "formation_energy_eV_per_atom": -0.023, "structure_is_from": "OQMD"}], "energy_above_that_mixture_meV_per_atom": 43}, "structure": {"cell": {"a": 2.988, "b": 6.13, "c": 7.698, "alpha": 77.6, "beta": 81.03, "gamma": 78.03}, "sites": [["Mg", "1a", 0, 0, 0], ["Mg", "2i", 0.0947, 0.1711, 0.3298], ["Mg", "2i", 0.2982, 0.3255, 0.6681], ["Zr", "1e", 0.5, 0.5, 0]], "relaxed_in": "r²SCAN", "before_relaxation": {"source": "a calculated one from the Alexandria database", "space_group": "P-1", "cell": {"a": 3.003, "b": 6.091, "c": 7.751, "alpha": 77.77, "beta": 81.11, "gamma": 78.75}, "sites": [["Mg", "1a", 0, 0, 0], ["Mg", "2i", 0.0866, 0.1735, 0.3294], ["Mg", "2i", 0.3013, 0.3243, 0.669], ["Zr", "1e", 0.5, 0.5, 0]]}}, "notes_on_the_results": {"notes": ["Another structure of this formula, one from Alexandria in space group P4/mmm, lies 25 meV per atom below the crystal. That structure has a formation energy of 0.010 eV per atom and 22.3 Å³ per atom, and is listed with 6 atoms in its primitive cell. On its own mesh of k-points, that structure's gap is zero in r²SCAN.", "No lower state came from starting with parallel or opposed spins."]}, "run_times": {"relaxation_and_ground_state": ["The learned potential PET-MAD, first guess at the structure, which DFT may not use (6 atoms): 11 s on 4 vCPUs (AMD EPYC).", "r²SCAN single point, 4 runs (6 atoms): from 11 s (240 k-points, light settings) to 21 s (80 k-points, spin-polarised) on 4 vCPUs (Intel Xeon), summing to 57 s.", "r²SCAN single point, 7 runs: from 4 s (6 atoms, 240 k-points, spin-polarised, light settings) to 17 s (12 atoms, 120 k-points, spin-polarised, light settings) on 16 vCPUs, summing to 70 s.", "r²SCAN relaxation, 2 runs (6 atoms): 11 s (672 k-points, 5 steps) and 14 s (288 k-points, 6 steps) on 16 vCPUs.", "r²SCAN single point with band energies (6 atoms, 392 k-points, bands at 826 k-points): 18 s on 16 vCPUs (Intel Xeon).", "Together these used 35 vCPU-minutes."]}}